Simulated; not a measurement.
{"formula": "NH6AsO4", "space_group": "I-42d", "property": "relaxed structure and formation energy", "method": {"name": "r²SCAN", "program": "dft", "known_error": "On oxides and halides in our tests, it missed measured formation enthalpies by 0.07 eV per atom and volumes by 1% on average. Its competing phases and elements may have used any of our builds. Put on one zero, their energies agreed within 0.13 meV per atom in nine of ten, but about one magnetic run in fifty ended in another state."}, "notes": ["The hull is built from a list of measured and predicted phases of these elements, in the same method. Most of those were relaxed by a learned potential and then loosely by DFT, which in a few left the potential's cell as it was.", "The formation energy leaves out zero-point energy, which matters with so much hydrogen, and in our tests those of compounds rich in N–H bonds lay 0.06 to 0.19 eV per atom below their measured enthalpies.", "A label such as H1 counts that element's sites, in the structure's order.", "The relaxed crystal is itself among the listed phases, one from the Materials Project.", "The gap in r²SCAN is typically 20 to 30% too narrow, by our tests."], "structure": {"cell": {"a": 7.913, "c": 7.03}, "sites": [["N", "4a", 0, 0, 0], ["H", "8d", 0.3586, 0.25, 0.125], ["H", "16e", 0.061, 0.5835, 0.1626], ["As", "4b", 0, 0, 0.5], ["O", "16e", 0.0983, 0.6457, 0.888]], "relaxed_in": "r²SCAN", "before_relaxation": {"source": "a calculated one from the Materials Project", "space_group": "I-42d", "cell": {"a": 8.043, "c": 7.033}, "sites": [["N", "4a", 0, 0, 0], ["H", "8d", 0.3595, 0.25, 0.125], ["H", "16e", 0.0407, 0.5942, 0.1618], ["As", "4b", 0, 0, 0.5], ["O", "16e", 0.0996, 0.6453, 0.8916]]}}, "values": {"formation_energy_eV_per_atom": -0.913, "energy_above_hull_meV_per_atom": 52, "cohesive_energy_eV_per_atom": 3.67, "band_gap_eV": 4.92, "gap_is_direct": true, "least_direct_gap_eV": 4.92, "density_g_per_cm3": 2.4, "volume_Å3_per_atom": 9.17, "magnetic_order": "none", "dimensions_of_bonding": 3, "is_polar": false, "nearest_neighbours_Å": {"N–H": 1.02, "H–O": 1.2, "As–O": 1.7}, "neighbours": {"N": "4 H at 1.02 Å", "H1": "2 O at 1.20 Å (177° apart)", "H2": "1 N at 1.02 Å, facing 1 O at 2.01 Å (N–H···O 143°)", "As": "4 O at 1.70 Å [AsO₄ tetrahedron]", "O": "1 H at 1.20 Å and 1 As at 1.70 Å"}, "lowest_mixture_of_other_formulas": [{"formula": "H2O", "space_group": "Cmc2_1", "share_of_atoms": 0.583, "formation_energy_eV_per_atom": -1.045, "structure_is_from": "the Materials Project"}, {"formula": "NH4AsO2", "space_group": "P2_1/c", "share_of_atoms": 0.222, "formation_energy_eV_per_atom": -0.805}, {"formula": "As2O3", "space_group": "P2_1/c", "share_of_atoms": 0.139, "formation_energy_eV_per_atom": -1.265, "structure_is_from": "the Materials Project"}, {"formula": "N2", "space_group": "Pa-3", "share_of_atoms": 0.056, "formation_energy_eV_per_atom": -0.016, "structure_is_from": "the Materials Project"}], "energy_above_that_mixture_meV_per_atom": 52}, "measured": ["Measured: density 2.311 g/cm³ (298 K).", "Measured: density 2.311 g/cm³ (tetragonal).", "Measured: formation enthalpy -1059.8 kJ/mol (single crystal, 298.15 K).", "Measured: formation enthalpy -1064.1 kJ/mol (single crystal, 298.15 K).", "Measured: volume 9.53 Å³/atom (diffraction)."], "notes_on_the_results": {"notes": ["DFT reaches this structure both by itself and after a learned potential has taken the relaxation's first steps. No distortion of lower symmetry was looked for, except any that an order of spins or orbitals brings, so the crystal may be unstable against one.", "The formation energy is relative to N₂ molecules, H₂ molecules, black As (not its usual form) and O₂ molecules.", "Another structure of this formula, one from the Materials Project in space group I-42d too but with its atoms arranged differently, lies 18 meV per atom below the crystal. That structure has a formation energy of −0.931 eV per atom and 9.3 Å³ per atom, and is listed with 24 atoms in its primitive cell. On its own mesh of k-points, that structure's gap is 5.1 eV in r²SCAN.", "No moments survive from a start with parallel spins.", "The band gap is direct, at Γ. The valence bands are as high at a point near k = (0.25, 0.25, 0), to within 0.01 eV. Here k is in the reciprocal axes of the conventional cell."]}, "run_times": {"relaxation_and_ground_state": ["The learned potential PET-MAD, first guess at the structure, which DFT may not use (24 atoms): 17 s on 4 vCPUs (AMD EPYC).", "r²SCAN single point, 2 runs (24 atoms, 45 k-points, spin-polarised): 13 s each on 4 vCPUs (AMD EPYC).", "r²SCAN relaxation, 3 runs (24 atoms): from 15 s (3×3×3 k-mesh, 7 steps) to 22 s (45 k-points, 8 steps) on 4 vCPUs (AMD EPYC), summing to 53 s.", "r²SCAN relaxation (24 atoms, 192 k-points, 2 steps): 8 s on 16 vCPUs (AMD EPYC).", "r²SCAN single point with band energies, 2 runs (24 atoms, 45 k-points): 7 s (bands at 10 k-points) and 17 s (bands at 36 k-points) on 4 vCPUs (AMD EPYC).", "Together these used 10 vCPU-minutes."]}}